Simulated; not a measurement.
{"formula": "LiMg2RuH7", "space_group": "P6_3/mmc", "property": "point defect", "of": {"defect": "Mg on Ru's site"}, "method": {"name": "HSE06 supercell at one k-point, with the atoms held where r²SCAN left them after a search in PBEsol, and corrected for its size", "program": "VASP 6.6.1, with our DFT code for the band gap and the permittivities, and pydefect 0.10.1 for the correction"}, "notes": ["Charges from +2 to −2 were calculated, in a supercell of 88 atoms whose images lie 9.4 Å apart. There, at one mean-value k-point, away from Γ, VASP relaxed 16 defect structures with PBEsol, and then, with r²SCAN, the best at each charge that the defect held. A relaxation stops, often at its first step in the second functional, once it is predicted to gain under 4 meV more in the first or 8 meV in the second, and that gain is counted. One that runs out of steps may have up to 50 meV left. The size correction (after Kumagai and Oba) uses a static permittivity of 6 to 22 by axis.", "An electron that might trap itself beside it wasn't sought. This Mg has no valence electron left to give once the defect's charge is 0, so at +2 the further holes are on the host's atoms. Only the nearest neighbours are listed, so longer bonds may be left out.", "In such a compound of Ru, HSE06's gap may be too wide as well as too narrow, and the levels' depths err with it.", "The remaining notes are on the crystal's structure and ground state.", "The gap in r²SCAN is typically 20 to 30% too narrow, by our tests."], "structure": {"cell": {"a": 4.676, "c": 10.605}, "sites": [["Li", "2b", 0, 0, 0.25], ["Mg", "4f", "1/3", "2/3", 0.0755], ["Ru", "2a", 0, 0, 0], ["H", "2c", "1/3", "2/3", 0.25], ["H", "12k", 0.1658, 0.3316, 0.5951]], "relaxed_in": "r²SCAN", "starting_structure": "a measured one, of the deuterated compound, from the Crystallography Open Database"}, "values": {"host_band_gap_eV": 4.54, "stable_charges": [2, 0], "transition_levels": [{"charges": "+2/0", "above_valence_band_eV": 2.68, "below_conduction_band_eV": 1.86}]}, "ground_state": {"method": "r²SCAN", "program": "our DFT code", "energy_above_hull_meV_per_atom": 0, "magnetic_order": "none"}, "notes_on_the_results": {"notes": ["VASP then ran HSE06 on three of the defect's structures and on the perfect cell, with the atoms held. Those are the states that were stable in r²SCAN or might become so, and the hybrid hasn't tested any other charge. The valence-band top is the perfect cell's highest level, moved by r²SCAN's step from its k-point to the true top, and the gap of 4.5 eV is HSE06's by our DFT code.", "As the Fermi level rises through the gap, the defect's charge goes from +2 to 0. (+2/0) lies 2.68 eV above the valence-band top and 1.86 eV below the conduction-band bottom. It takes more than one electron at once (negative U), and there the charge +1 lies 0.53 eV higher. No negative state was found to be stable in the gap.", "Counting from the valence-band top, the study from r²SCAN's energies, in the same gap, has (+2/0) at 2.75 eV.", "At a charge of 0, it has 6 H at 1.83 Å, where Ru had 6 H at 1.68 Å. At a charge of +2, it has 5 H at 1.77 to 1.87 Å, where Ru had 6 H at 1.68 Å (of which 1 H is now 2.88 Å away), and one H atom has moved 1.9 Å away from the defect's site."], "on_the_method": {"known_error": "This sort of defect wasn't checked systematically, but donors' levels deeper than 0.1 eV were 0.3 eV from measured ones on average, and anion vacancies' 0.5 eV."}}, "run_times": {"this_property": ["Our DFT code, r²SCAN single point (22 atoms, 75 k-points): 7 s on 4 vCPUs (Intel Xeon).", "Our DFT code, HSE06 single point with band energies (22 atoms, 32 k-points, bands at 1 k-point): 15 s on 16 vCPUs (Intel Xeon).", "Our DFT code, r²SCAN single point with band energies (22 atoms, 108 k-points, bands at 4 k-points): 9 s on 4 vCPUs (Intel Xeon).", "Our DFT code, r²SCAN DFPT Γ-point phonons, permittivity and Born charges with their ground state (22 atoms, 75 k-points, further k-points of its own for the field's response): 27 s on 16 vCPUs (AMD EPYC).", "pydefect, finite-size charge corrections, 16 runs: 2 to 4 s each on 4 vCPUs, summing to 48 s.", "Its runs, timed or not, include those on the perfect crystal, and the semilocal search for the defect's structures."]}}